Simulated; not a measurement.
{"formula": "Ca2Ir3PdGe4", "space_group": "P-4m2", "property": "Mössbauer parameters", "of": {"nucleus": "193Ir"}, "method": {"name": "r²SCAN", "program": "dft", "known_error": "These runs use's own PAW data, which differ from the ground state's."}, "notes": ["Spin–orbit coupling is left out, which can move the gradients at and beside Ir. In our tests it moved some heavy elements' by next to nothing, and Bi's in Bi₂Se₃ by over half."], "structure": {"cell": {"a": 4.223, "c": 10.175}, "sites": [["Ca", "2g", 0, 0.5, 0.2548], ["Ir", "1a", 0, 0, 0], ["Ir", "2g", 0, 0.5, 0.6282], ["Pd", "1b", 0.5, 0.5, 0], ["Ge", "1c", 0.5, 0.5, 0.5], ["Ge", "1d", 0, 0, 0.5], ["Ge", "2g", 0, 0.5, 0.8675]], "relaxed_in": "r²SCAN", "starting_structure": "a calculated one from the Alexandria database"}, "values": {"sites": {"Ir1": {"isomer_shift_mm_per_s": -0.27, "quadrupole_splitting_mm_per_s": 0.41, "Vzz_1e21_V_per_m2": 2.68, "asymmetry": 0, "Vzz_axis": "along c"}, "Ir2": {"isomer_shift_mm_per_s": 0.93, "quadrupole_splitting_mm_per_s": -1.35, "Vzz_1e21_V_per_m2": -8.72, "asymmetry": 0.16, "Vzz_axis": "along c (towards a neighbouring Ge)"}}, "mean_isomer_shift_mm_per_s": 0.53}, "ground_state": {"method": "r²SCAN", "program": "dft", "energy_above_hull_meV_per_atom": 51, "magnetic_order": "none"}, "notes_on_the_results": {"notes": ["The parameters are for atoms at rest. Velocities are for the γ ray of 73 keV. The splitting has the sign of eQVzz, for the ground level's tabulated quadrupole moment Q of +751 mb (Stone, IAEA, INDC(NDS)-0833, 2021). A site's number counts its element's sites in the structure's order.", "By Löwdin's projections in the DFT code, Ir1's d orbitals hold 8.13 electrons, and dxy + dx²−y² − (dxz + dyz)/2 − dz² is −0.17, with z along the axis of Vzz; Ir2's d orbitals hold 8.17 electrons, and dxy + dx²−y² − (dxz + dyz)/2 − dz² is 0.00, with z along the axis of Vzz. These counts move charge from anions to cations, so they compare only between sites with like neighbours, and to about 0.03 electron. A positive imbalance makes Vzz more positive, but uneven p orbitals, which aren't counted, often outweigh it.", "The isomer shift is against Ir metal, from the density at the nucleus by a straight line that is fitted to the measured shifts of 7 sites. So few sites make the known error itself unsure, and five of them are complex ions, which we calculated in salts of our own choice."]}, "run_times": {"this_property": ["r²SCAN single point with electric field gradients (10 atoms, 2,250 k-points): 4.5 min on 4 vCPUs (Intel Xeon).", "r²SCAN single point with electric field gradients on a coarser k-mesh as a check (10 atoms, 1,024 k-points): 50 s on 4 vCPUs (Intel Xeon).", "r²SCAN single point (10 atoms, 486 k-points): 48 s on 4 vCPUs (AMD EPYC).", "Together these used 24 vCPU-minutes."]}}